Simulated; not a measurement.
{"defect": "a vacancy of O", "place": "2.0 Å from the electrode's outer plane at interface 1", "stack": "amorphous HfO₂ between TiN(001) electrodes", "series": ["A vacancy of O, in a stack of amorphous HfO₂ between TiN(001) electrodes, by its depth", "A vacancy of O at the interface, for amorphous HfO₂ between electrodes, by the electrode"], "model": "The clean cell has 289 atoms and an area of 116 Å², with sides of 10.8 and 10.8 Å. It repeats the electrode and the oxide with no vacuum, so it's a shorted capacitor with two interfaces, whose outer planes of metal are 18.8 Å apart. The electrode is 5 atomic planes of rock-salt TiN(001). It has r²SCAN's lattice. The oxide has its exact formula, with no further oxygen for the electrode. So thin a glass lies partly in layers along the electrodes. The learned potential PET-MAD melted the oxide and cooled it over 19 ps to its bulk's density, with springs that kept the electrode whole and the layers from mixing. r²SCAN took the lowest of 3 such stacks, tried 14 local disturbances on it (none of the last round lowered it by over 0.06 eV), and relaxed its atoms and period. It is one model, and a real interface has many structures. A barrier comes from a straight line through the oxide's inner potentials, extended towards the metal, though in a glass they can bend. ", "method": "Plane-wave PAW DFT, with waves that fade out about a cutoff of 510 eV and end at 561, a shifted 2×2×1 k-mesh and 0.2 eV of Gaussian smearing, extrapolated to none. The meta-GGA r²SCAN relaxed all the atoms. The screened hybrid HSE06, the meta-GGA LAK and the GGA PBEsol are single points on its structures. Each functional's last run had a search for lower electronic states, and a free spin unless a note says otherwise. A hybrid gives the oxide the widest gap of these, and is the least suited to the metal. The learned potential PET-MAD relaxed 9 starts at this site. r²SCAN relaxed 2 of the resulting forms. Before r²SCAN's lowest form was chosen, another learned potential relaxed 64 distortions of the best so far, and r²SCAN relaxed 2 of the new forms that it gave. The lattice is the clean stack's. Every formation energy includes r²SCAN's step to a 4×4×1 mesh, which is −0.01 eV. The oxide's band edges are its bulk's in the same functional, lined up by the potential at its inner atoms. A glass's lie in the tails of its bands. The cell is neutral, so any charge on the defect comes from the electrodes, whose Fermi level sets it. Every value is for this cell's 8.6 × 10¹³ defects per cm², with no correction to a lone defect. Inside the oxide that density favours smaller charges, lowers a positive defect's levels and raises a negative one's. No value has vibrations or temperature.", "known_errors": "Against 10 measured barriers for electrons, in stacks with stoichiometric interfaces, HSE06 was 1.34 eV off on average (42% of their size), mostly too low. That failed our check, as it did no better between like cases than predicting no change. Against 8 measured barriers for electrons, in stacks with oxidised interfaces, HSE06 was 0.80 eV off on average (25% of their size), mostly too low. That failed our check, as it did no better between like cases than predicting no change. A defect's shift of the barrier had the measured sign in 9 of 9 cases in HSE06, as a median over sites, though 7 of those medians were under 0.1 eV. No formation energy or size of a shift was checked. Where this model's barriers differ from a real gate's, a defect inside the oxide can take another charge there, and its energy differs by about its charge times that. In r²SCAN, doubling the cell's area (at one k-point) lowered the formation energies of charged defects inside the oxide by 0.07 to 0.21 eV in HfO₂ (four cases, averaging 3.5% of their mean size) and by 0.4 to 0.5 eV in SiO₂ (three, 23%). It moved two in amorphous Al₂O₃ by −0.1 and +0.7 eV, the second of which had rebuilt the small cell's glass, and two at an interface by up to 0.06 eV. A harder search, from other random starts, agreed within 0.02 eV in 22 of 23 sampled cases, and lowered one O vacancy in a glass by 1.4 eV (23%). Both used only PET-MAD. Further starts from another learned potential lowered 5 of 50 cases by over 0.1 eV, by a median of 0.4 eV (19%) and up to 4.8, and the method says whether this case had those. No search annealed, so a lower form can still be missed, above all in a glass.", "conventions": "A formation energy exchanges atoms with O₂ molecules. Edges and peaks count from the Fermi level, and the near atoms' places from the defect, with z rising through the oxide from interface 1 to 2. The barrier runs from the Fermi level to the oxide's conduction edge. The bands' shift fades towards a far electrode because the two are shorted. The barrier's shift follows that of the bands back to the nearer interface, and a positive one raises the electrode's effective work function. A peak is one in the density of Kohn–Sham states on the oxide's atoms near the defect, between −5 and +2.8 eV, and isn't a charge transition level. An orbital of both spins that lay wholly on those atoms would count as two states. The energy of moving this site's O atom elsewhere is the vacancy's formation energy plus that of the O in its new place, in a separate cell with r²SCAN's structure, so the two don't interact. A negative scavenging energy means that the electrode's interior would take it. An O that is added at the interface often takes another's site and pushes that one along it or into the oxide, so its energy depends on this model's structure.", "the_site_in_the_clean_stack_in_r²SCAN": [{"atom": "O150", "bonds_angstrom": ["Hf 2.00", "Hf 2.00", "Ti 2.06"], "bader_charge": -1.31}], "formation_energy_eV": {"HSE06": 5.72, "LAK": 5.99, "r²SCAN": 6.02, "PBEsol": 5.64}, "scavenging_energies_eV": {"between the electrode's inner atoms": {"HSE06": 7.38, "LAK": 7.9, "r²SCAN": 7.62, "PBEsol": 7.19}, "in a vacancy of N that the electrode already has": {"HSE06": 1.69, "LAK": 1.48, "r²SCAN": 1.39, "PBEsol": 1.32}}, "electron_barrier_of_the_clean_interface_eV": {"HSE06": 1.32, "LAK": 1.04, "r²SCAN": 1.04, "PBEsol": 0.93}, "shift_of_that_barrier_eV": {"HSE06": -0.04, "LAK": -0.02, "r²SCAN": -0.03, "PBEsol": -0.04}, "agreement_of_the_functionals": {"formation_energy": "the same sign in all, with a spread of 0.38 eV, or 7% of its mean size", "shift_of_the_barrier": "within 0.02 eV of zero in some, with a spread of 0.02 eV"}, "relaxed_structure": {"r²SCAN": {"bonds_angstrom": {"Hf281": {"O153": 2.05, "O216": 2.1, "O289": 2.13, "O200": 2.21, "N112": 2.33, "O235": 2.48}, "Hf176": {"O193": 1.97, "O237": 2.09, "O257": 2.21, "N107": 2.22, "O153": 2.27, "O133": 2.47}, "Ti117": {"N83": 2.03, "N112": 2.06, "N107": 2.12, "N106": 2.12, "N113": 2.14}}, "distances_across_the_vacancy_angstrom": {"Hf176–Ti117": {"now": 2.94, "clean": 3.03}, "Hf281–Ti117": {"now": 3.09, "clean": 3.36}, "Hf281–Hf176": {"now": 3.45, "clean": 3.86}}, "new_bonds_between_host_atoms_angstrom": {"O153–Hf176": 2.27}, "largest_move_of_a_host_atom_angstrom": {"within 5 Å": 1.12, "beyond": 0.18}, "near_atoms_angstrom": {"O153": [-0.65, -0.25, 1.53], "Hf176": [-0.45, 1.62, 0.27], "Hf281": [0.24, -1.76, 0.46], "Ti117": [0.05, -0.04, -2.1], "N112": [0.39, -2.05, -1.84], "N107": [-0.36, 2.03, -1.91], "O216": [2.3, -1.71, 0.04], "O257": [1.62, 2.38, 0.16], "N113": [-2.05, -0.41, -2.05], "O193": [-2.4, 1.7, -0.01], "N106": [2.12, 0.42, -2.01], "O289": [-1.65, -2.7, 0.14], "O158": [1.86, 0.39, 2.55], "O237": [-0.39, 2.26, 2.26], "Hf221": [-0.3, 0.57, 3.33], "O200": [1.31, -2.35, 2.29], "Ti116": [2.54, -1.58, -1.94], "O133": [-0.57, 4.08, 0.05], "N83": [0.03, 0.01, -4.13], "O235": [0.84, -4.15, 0.21]}}}, "other_minima_without_the_electronic_search": {"r²SCAN": [{"eV_higher": 0.73}]}, "electrons": {"HSE06": {"oxide_edges_nearest_the_defect_in_the_clean_stack_eV": {"valence": -4.24, "conduction": 1.32}, "those_edges_as_the_layer_of_defects_shifts_them_eV": {"valence": -4.25, "conduction": 1.3}, "peaks_that_it_adds_in_that_gap": [{"eV": -1.13, "state": "filled", "states_on_the_near_atoms": 0.7, "mostly_on": ["Hf176", "Hf281", "O153"]}], "bader_electrons_gained_by_the_electrode": 0.61, "bader_charges": {"Hf281": 2.44, "Hf176": 2.35, "Ti117": 1.53}, "their_changes_from_the_clean_stack": {"Hf281": -0.32, "Hf176": -0.33, "Ti117": -0.44}, "spin_on_the_near_atoms_muB": 0.0, "shift_of_the_oxide's_bands_eV_by_distance_from_that_interface": {"4 Å": -0.01, "7 Å": -0.03, "10 Å": -0.03, "12 Å": -0.03, "14 Å": -0.02}}, "LAK": {"oxide_edges_nearest_the_defect_in_the_clean_stack_eV": {"valence": -3.55, "conduction": 1.04}, "those_edges_as_the_layer_of_defects_shifts_them_eV": {"valence": -3.55, "conduction": 1.03}, "peaks_that_it_adds_in_that_gap": [{"eV": -0.86, "state": "filled", "states_on_the_near_atoms": 0.9, "mostly_on": ["Hf176", "Hf281", "O153"]}], "bader_electrons_gained_by_the_electrode": 0.59, "bader_charges": {"Hf281": 2.43, "Hf176": 2.33, "Ti117": 1.57}, "their_changes_from_the_clean_stack": {"Hf281": -0.33, "Hf176": -0.36, "Ti117": -0.41}, "spin_on_the_near_atoms_muB": 0.0, "shift_of_the_oxide's_bands_eV_by_distance_from_that_interface": {"4 Å": 0.0, "7 Å": -0.01, "10 Å": -0.02, "12 Å": -0.02, "14 Å": -0.02}}, "r²SCAN": {"oxide_edges_nearest_the_defect_in_the_clean_stack_eV": {"valence": -3.4, "conduction": 1.04}, "those_edges_as_the_layer_of_defects_shifts_them_eV": {"valence": -3.41, "conduction": 1.03}, "peaks_that_it_adds_in_that_gap": [{"eV": -0.76, "state": "filled", "states_on_the_near_atoms": 0.9, "mostly_on": ["Hf176", "Hf281", "O153"]}], "bader_electrons_gained_by_the_electrode": 0.57, "bader_charges": {"Hf281": 2.38, "Hf176": 2.29, "Ti117": 1.53}, "their_changes_from_the_clean_stack": {"Hf281": -0.33, "Hf176": -0.34, "Ti117": -0.39}, "spin_on_the_near_atoms_muB": 0.0, "shift_of_the_oxide's_bands_eV_by_distance_from_that_interface": {"4 Å": -0.01, "7 Å": -0.03, "10 Å": -0.02, "12 Å": -0.02, "14 Å": -0.02}}, "PBEsol": {"oxide_edges_nearest_the_defect_in_the_clean_stack_eV": {"valence": -2.97, "conduction": 0.93}, "those_edges_as_the_layer_of_defects_shifts_them_eV": {"valence": -2.99, "conduction": 0.9}, "peaks_that_it_adds_in_that_gap": [{"eV": -0.54, "state": "filled", "states_on_the_near_atoms": 0.8, "mostly_on": ["Hf176", "Hf281", "O153"]}], "bader_electrons_gained_by_the_electrode": 0.54, "bader_charges": {"Hf281": 2.28, "Hf176": 2.21, "Ti117": 1.46}, "their_changes_from_the_clean_stack": {"Hf281": -0.31, "Hf176": -0.31, "Ti117": -0.35}, "spin_on_the_near_atoms_muB": 0.0, "shift_of_the_oxide's_bands_eV_by_distance_from_that_interface": {"4 Å": -0.02, "7 Å": -0.03, "10 Å": -0.03, "12 Å": -0.03, "14 Å": -0.02}}}, "run_times": ["search of the defect's forms with the learned potential PET-MAD, 5 runs (288 to 290 atoms): 112 to 449 s each on 16 vCPUs (AMD EPYC, Intel Xeon).", "relaxation with r²SCAN, 21 runs (288 to 290 atoms): 139 to 1,171 s each on 16 vCPUs (AMD EPYC).", "single point with r²SCAN, 12 runs (288 to 290 atoms): 280 to 1,044 s each on 32 vCPUs (AMD EPYC).", "relaxations with a learned potential, and not DFT, 5 runs (288 to 290 atoms): 8 to 14 s each on one shared H100.", "single point with HSE06, 6 runs (288 to 290 atoms): 291 to 658 s each on one H200.", "single point with LAK, 6 runs (288 to 290 atoms): 697 to 941 s each on 32 vCPUs (AMD EPYC).", "single point with PBEsol, 6 runs (288 to 290 atoms): 436 to 638 s each on 32 vCPUs (AMD EPYC).", "survey of an interstitial's places with the learned potential PET-MAD, 2 runs (290 atoms): 71 to 155 s each on 16 vCPUs (Intel Xeon)."]}